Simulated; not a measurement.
{"property": "capture of carriers at a defect's level", "host": "4H-SiC", "formula": "SiC", "space_group": "P6_3mc", "defect": "Ga on a site of Si next to O on a site of C", "symbol": "Ga_Si–O_C", "level": "(0/-1)", "lies_on": "the hexagonal site of Si and the quasi-cubic site of C", "series": ["Capture at the levels of Ga_Si–O_C in 4H-SiC", "Capture at the (0/-1) level of Ga_Si in 4H-SiC, alone and with a neighbouring defect", "Capture at the (0/-1) level of O_C in 4H-SiC, alone and with a neighbouring defect"], "method": "Every value is calculated by DFT, and not measured, in our plane-wave PAW DFT code. Each is under its method's name: the screened hybrid HSE06; DD-r²SCAN, which is r²SCAN with a share of 1/ε∞ = 0.151 of unscreened exact exchange; the middle-range hybrid HISS; or plain r²SCAN, whose gap is too narrow. The cell has 160 sites, on r²SCAN's lattice, with a shifted 2×2×2 k-mesh and smooth cutoffs centred on 510 eV (HSE06 and HISS) and 540 eV (DD-r²SCAN and r²SCAN). Each charge's start came from a search of many sites, shapes and spins in r²SCAN and HSE06, on an earlier build. HSE06 relaxed those starts. To find two states that a downhill path joins, one charge's structure is then given the other charge and relaxed. Each method relaxed both states at those spins, and followed each along the line through the minima, with closed shells kept unpolarised. Lower electronic states were searched for at both minima's structures, and not at the other points. The points take a looser SCF tolerance than the default, which moved a test's energy by under 0.2 meV. Where the carrier leaves its orbital on the defect, the difference of the two curves is extended as a straight line. Levels have Kumagai and Oba's correction (Phys. Rev. B 89, 195205), and count from that method's own band edges. The ions beyond the cell are added, as a second vibration that a point charge displaces, to the relaxation energies, Huang–Rhys factors, light, barriers and cross-sections. Cross-sections follow Alkauskas, Yan and Van de Walle (Phys. Rev. B 90, 075202), on each method's anharmonic curves. All take HSE06's electron–phonon coupling with the bands within 26 meV of the edge, uncorrected for the cell's charge, and a point charge's Sommerfeld factor at HSE06's harmonic mean mass. That analysis is by our own code. There is no spin–orbit coupling, dispersion term, vibrational entropy or narrowing of the gap by vibrations.", "lab_check": {"result": "This kind missed most of the marks that were set before it was compared with measurements. Only its levels passed. The figures are HSE06's, mostly for Si, Ge and GaN, and no gate oxide or silicon nitride was checked.", "levels": "Passed in HSE06 and DD-r²SCAN, and missed in the other two. 55 of 57 were found, and missed by 0.13 eV on average (10% of the gap), and by up to 0.67. DD-r²SCAN's missed by 0.13, HISS's by 0.18 and r²SCAN's by 0.28. Differences within a host missed by 0.14 eV, which is 90% of their mean size, though those over 0.2 eV had the right sign in 93% of pairs. The only three in oxides (Ga₂O₃ and ZnO) were all about 0.4 eV too shallow (34 to 71% of their depth). HSE06's gaps of GaN and AlN are 8% too narrow, and the other hybrids' 5 to 16% too wide. Oxides' gaps may be further off.", "relaxation_energies": "Missed. 20 were too large by 0.17 eV on average (53% of the measured mean), as an offset and not a factor, and the other hybrids' were larger still. In GaN about 0.07 eV of that comes from how the measured ones are defined. Changes within a host were good to 28%, and those over 0.1 eV had the right sign in 96% of pairs. Ten phonon energies were 37% too low, largely as they leave out the ions beyond the cell.", "light": "Missed. All 16 energies were too low, by 0.45 eV on average (17%; DD-r²SCAN's missed by 12% and HISS's by 11%) and by up to 1.3 in ZnO, though changes over 0.2 eV within a host all had the right sign. Ten widths in GaN were within 11% on average, but their order was unreliable.", "cross_sections": "Missed badly. 30 of 44 got a value. The 16 that release under three times their relaxation energy were off by a median factor of 10, and by up to 10⁵. The other 14 were off by a median factor of about 6,000, and by up to 10¹⁰ or more, nearly all too low, as were all 7 at attractive centres.", "barriers": "Missed. The cross-sections' own had a value for only 11, which missed by 0.02 eV on average, or as much as their size. Of the 16 classical barriers on the curves, 8 were under 0.1 eV, and the rest were 0.12 to 2.3 eV. So a high barrier or a small cross-section here doesn't show that the real capture is slow."}, "known_error": "A random sample, of 69 levels of 25 defects, was repeated in HSE06 in a cell about twice as large, at one k-point. In gaps over 2 eV the levels moved by 0.3% of the gap on average, the relaxation energies by 1.5% of their mean and the barriers by 5% of theirs. In narrower gaps those were 1.3%, 7% and 27%, the last mostly in a few cases. Cross-sections typically moved under twofold, but at worst by over 10⁵ (in Ge). By the later, fuller set of those repeats, about one in nine distances between the minima, and one in seven Huang–Rhys factors, moved by 10% or more. Searching 26 crossings in all coordinates changed their barriers by about 20% of their mean, and lowered 5 by over 0.1 eV. In a small cell, VASP's HSE06 repeated 172 sums of the two relaxation energies to 0.3% of their mean in the wider gaps, and to 0.5% in the narrower. In one more it ended in another electronic state, and was 55% higher. A barrier that rests on an extended curve is rough. Searching 61 defects again, with three times the random moves, found a lower state at 7 of their 183 stable charges (4%).", "definitions": "Q is the mass-weighted distance along the straight line from the higher charge's minimum (x = 0) to the lower's (x = 1). A charge's relaxation energy is its energy at the other's structure above its own minimum. Its phonon energy is from the cell's curvature along Q about that minimum, and its Huang–Rhys factor counts the phonons in its relaxation. A barrier on the curves is the least classical energy at which the two states meet, with the carrier at its band's edge. Tunnelling or a crossing off the line can make a real activation energy far lower, and a repulsive centre's field adds to it. Marcus's is (released − λ)²/4λ, for the mean relaxation energy λ, where the two are within twofold. A capture is inverted if it releases more than the final charge's relaxation energy. Light's energies are vertical ones, between the level and that band's edge. They're given where they lie in the gap and both charges keep the carrier on the defect, and don't show that it glows. A width is at half height, for a Gaussian. It takes one vibration along the line for all those in the cell, and so is narrower than they would give wherever soft and stiff ones both take part. A cross-section is for direct capture by many phonons alone, into one final structure, and is the coefficient over √(3kT/m), with the density-of-states mass. It leaves out capture through excited or hydrogen-like states, other vibrations, Auger capture and light, so a real one can be far larger. The carrier is taken to be in its band, though many oxides trap holes by themselves. A host's atom between the sites, with an empty site beside it, has sometimes just swung aside by about 1 Å, with its bonds whole. A small v is a vacancy.", "notes_with_values_in_HSE06_unless_they_name_another_method": ["Some of these results are doubtful; see the notes after them."], "band_gap_eV": {"HSE06": 3.14, "DD-r²SCAN": 3.5, "HISS": 3.68, "r²SCAN": 2.61}, "level_above_valence_band_eV": {"HSE06": 2.94, "DD-r²SCAN": 3.14, "HISS": 3.35, "r²SCAN": 2.58}, "distance_between_the_minima_u½Å": {"HSE06": 3.3, "DD-r²SCAN": 3.33, "HISS": 3.44, "r²SCAN": 3.21}, "longest_move_of_an_atom_Å": {"HSE06": 0.36, "DD-r²SCAN": 0.35, "HISS": 0.36, "r²SCAN": 0.35}, "part_of_each_relaxation_energy_from_ions_beyond_the_cell_eV": 0.09, "states": [{"charge": 0, "net_spin_μB": 1, "structure_in_HSE06": "One O lies 0.38 Å from a 4-fold site of C, with 2 Si at 1.75 to 1.76 Å and 1 Ga at 2.14 Å. One Ga lies on a 4-fold site of Si, with 3 C at 1.96 Å and 1 O at 2.14 Å. Those two atoms are 2.14 Å apart.", "relaxation_energy_eV": {"HSE06": 0.95, "DD-r²SCAN": 1.01, "HISS": 1.14, "r²SCAN": 0.87}, "phonon_energy_meV": {"HSE06": 25, "DD-r²SCAN": 25, "HISS": 26, "r²SCAN": 25}, "Huang_Rhys_factor": {"HSE06": 35.0, "DD-r²SCAN": 37.0, "HISS": 41.0, "r²SCAN": 32.0}}, {"charge": -1, "net_spin_μB": 0, "structure_in_HSE06": "One O lies 0.74 Å from a 4-fold site of C, with 2 Si at 1.67 Å. One Ga lies on a 4-fold site of Si, with 3 C at 1.98 to 2.08 Å and 1 O at 2.26 Å. Those two atoms are 2.26 Å apart.", "relaxation_energy_eV": {"HSE06": 0.32, "DD-r²SCAN": 0.37, "HISS": 0.43, "r²SCAN": 0.24}, "phonon_energy_meV": {"HSE06": 24, "DD-r²SCAN": 25, "HISS": 26, "r²SCAN": 22}, "Huang_Rhys_factor": {"HSE06": 10.0, "DD-r²SCAN": 12.0, "HISS": 14.0, "r²SCAN": 7.8}}], "electron_capture": {"reaction": "Ga_Si–O_C(0) + e⁻ → Ga_Si–O_C(-1)", "centre": "neutral", "energy_released_eV": {"HSE06": 0.2, "DD-r²SCAN": 0.36, "HISS": 0.33, "r²SCAN": 0.02}, "barrier_on_the_curves_eV": {"HSE06": 0.03, "DD-r²SCAN": 0.0, "HISS": 0.02, "r²SCAN": 0.09}, "absorbed_light_that_frees_the_carrier_eV": {"HSE06": 1.15, "DD-r²SCAN": 1.38, "HISS": 1.48, "r²SCAN": 0.89}, "doubts_on_the_cross_section": "A value over 1.2e-13 cm² passes what s-wave scattering allows at 300 K, so it only shows that the capture is very fast.", "direct_multiphonon_cross_section_at_300_K_cm²": {"HSE06": 2.4e-13, "DD-r²SCAN": 2.7e-13, "HISS": 3.5e-13, "r²SCAN": 6.3e-15}, "its_range_among_the_hybrids_in_decades": 0.2, "in_HSE06": {"coupling_eV_per_u½Å": 0.1, "coupling_taken_at": "Ga_Si–O_C(-1)", "Sommerfeld_factor_at_300_K": 1.0, "coefficient_at_300_K_cm³_per_s": 4.8e-06, "cross_section_cm²": {"150 K": 4.2e-13, "450 K": 1.7e-13}, "its_activation_energy_near_300_K_eV": -0.02}}, "hole_capture": {"reaction": "Ga_Si–O_C(-1) + h⁺ → Ga_Si–O_C(0)", "centre": "attractive", "energy_released_eV": {"HSE06": 2.94, "DD-r²SCAN": 3.14, "HISS": 3.35, "r²SCAN": 2.58}, "barrier_rests_on_an_extended_curve_in": "HSE06, DD-r²SCAN, HISS and r²SCAN", "emitted_light_eV": {"HSE06": 1.99, "DD-r²SCAN": 2.12, "HISS": 2.21, "r²SCAN": 1.71}, "its_width_at_0_K_eV": {"HSE06": 0.48, "DD-r²SCAN": 0.49, "HISS": 0.51, "r²SCAN": 0.47}, "doubts_on_the_cross_section": "In HSE06 the capture releases over three times its relaxation energy, where one vibration gives far too little, and other routes usually take over. An attractive centre often captures much faster through its hydrogen-like states.", "direct_multiphonon_cross_section_at_300_K_cm²": {"HSE06": 1.8e-23, "DD-r²SCAN": 1.8e-24, "HISS": 1.1e-24, "r²SCAN": 2.4e-21}, "its_range_among_the_hybrids_in_decades": 1.2, "in_HSE06": {"coupling_eV_per_u½Å": 0.012, "coupling_taken_at": "Ga_Si–O_C(0)", "Sommerfeld_factor_at_300_K": 13.0, "coefficient_at_300_K_cm³_per_s": 1.6e-16, "cross_section_cm²": {"150 K": 1.1e-24, "450 K": 2.1e-22}, "its_activation_energy_near_300_K_eV": 0.14}}, "agreement_between_methods": {"the_level_lies": {"in the gap's upper half": "HSE06, DD-r²SCAN, HISS and r²SCAN"}, "the_lower_barrier_on_the_curves_is": {"the electron's": "HSE06, DD-r²SCAN, HISS and r²SCAN"}, "the_electron's_capture_is": {"not inverted": "HSE06, DD-r²SCAN, HISS and r²SCAN"}, "the_hole's_capture_is": {"inverted": "HSE06, DD-r²SCAN, HISS and r²SCAN"}, "range_of_λ_among_the_hybrids_as_percent_of_its_mean": 22}, "atoms_in_HSE06": {"orbital_that_takes_the_carrier": "By Löwdin's projections at x = 0.5 and one k-point, which can make like atoms differ, it has 39% on Si3 (mostly p), 10% on Ga1 (mostly p) and 9% on O1 (mostly s), and 10% on the half of the atoms that is furthest from the defect.", "bonds_and_near_distances_that_change_most_Å_from_0_to_-1": ["O1–Ga1 2.135 → 2.259", "C4–Si3 1.856 → 1.975", "C2–Ga1 1.962 → 2.080", "Si2–O1 1.760 → 1.666", "Si1–O1 1.754 → 1.666", "C5–Si3 1.850 → 1.889"], "columns": "atom | place at x = 0, in Å from the defect's middle | move to x = 1, in Å | moments at x = 0 and 1, in μB | Bader charges likewise", "nearest_atoms": ["O1 | -0.15 0.96 -0.44 | -0.27 0.12 -0.22 | 0.08 0.00 | -1.67 -1.72", "Ga1 | 0.15 -0.96 0.44 | 0.14 0.21 0.02 | 0.03 0.00 | 1.38 1.24", "Si1 | -1.45 1.82 0.37 | -0.06 0.03 -0.03 | 0.03 0.00 | 2.94 2.96", "Si2 | 0.10 0.92 -2.18 | -0.06 0.03 -0.07 | 0.03 0.00 | 2.95 2.98", "C1 | 1.79 -1.78 -0.26 | 0.03 -0.01 0.00 | 0.01 0.00 | -2.62 -2.65", "C2 | -1.48 -1.79 -0.27 | 0.07 0.07 0.02 | 0.00 0.00 | -2.63 -2.64", "C3 | 0.16 -0.85 2.40 | 0.01 -0.01 0.04 | 0.00 0.00 | -2.62 -2.65", "Si3 | 1.92 1.91 0.51 | -0.15 -0.26 0.02 | 0.33 0.00 | 2.40 1.89", "C4 | 1.71 3.60 -0.23 | -0.03 -0.11 0.02 | 0.03 0.00 | -2.90 -2.82", "C5 | 3.29 0.90 -0.23 | 0.05 -0.01 0.01 | 0.03 0.00 | -2.90 -2.89"]}, "curves_in_HSE06": {"columns": "x | Q in u½Å | the cell's energy in eV above its own minimum, of Ga_Si–O_C(0) | of Ga_Si–O_C(-1). Brackets mark a point that the curve leaves out, as one charge's electrons are changing their state there or before it, and a dash one that wasn't obtained.", "points": ["-1.43 | -4.72 | 2.606 | (2.911)", "-1.09 | -3.60 | 1.417 | (1.740)", "-0.77 | -2.55 | 0.644 | (0.972)", "-0.44 | -1.44 | 0.178 | (0.489)", "0.00 | 0.00 | 0.000 | 0.231", "0.25 | 0.82 | 0.046 | 0.168", "0.50 | 1.65 | 0.189 | 0.105", "0.75 | 2.47 | 0.452 | 0.037", "1.00 | 3.30 | 0.863 | 0.000", "1.53 | 5.05 | 2.279 | 0.327", "1.70 | 5.60 | 2.856 | 0.618", "1.99 | 6.55 | (3.991) | 1.434", "2.26 | 7.44 | – | 2.651"]}, "host_crystal": {"primitive_cell_Å": ["3.0779 0.0000 0.0000", "-1.5390 2.6655 0.0000", "0.0000 0.0000 10.0772"], "supercell_matrix": [[0, 4, 0], [2, -1, -1], [-5, -2, 0]], "nearest_image_Å": 12.3, "means_over_directions_in_r²SCAN": {"optical_permittivity": 6.64, "static_permittivity": 10.0, "mean_longitudinal_optical_phonon_meV": 121}, "masses_of_one_band_and_valley_in_HSE06": {"electron": {"density_of_states": 0.35, "harmonic_mean": 0.34}, "hole": {"density_of_states": 1.6, "harmonic_mean": 0.68}}}, "notes_on_the_results": {"notes_with_values_in_HSE06_unless_they_name_another_method": ["In r²SCAN the relaxation energy of Ga_Si–O_C(-1) is from a calculated point that the curves leave out, where the carrier has partly spread. The extended curve passes above it, at 0.28 eV, since the spreading lowers that point and the extension can overshoot."]}, "run_times": ["HSE06 relaxation and search for lower electronic states in our DFT code, 3 runs (160 atoms): 32 to 44 s each on one H100.", "HSE06 in our DFT code: both charges' relaxations, the points of both curves, and the searches for lower electronic states (160 atoms): 201 s on one H100.", "HSE06 relaxation of the perfect supercell, and band edges in the primitive cell, in our DFT code (160 atoms): 17 s on one H200.", "HSE06 electron–phonon couplings with the band edges in our DFT code (160 atoms): 164 s on one H100.", "DD-r²SCAN in our DFT code: both charges' relaxations, the points of both curves, and the searches for lower electronic states (160 atoms): 298 s on one H100.", "DD-r²SCAN relaxation of the perfect supercell, and band edges in the primitive cell, in our DFT code (160 atoms): 22 s on one H200.", "HISS in our DFT code: both charges' relaxations, the points of both curves, and the searches for lower electronic states (160 atoms): 270 s on one H100.", "HISS relaxation of the perfect supercell, and band edges in the primitive cell, in our DFT code (160 atoms): 24 s on one H200.", "r²SCAN in our DFT code: both charges' relaxations, the points of both curves, and the searches for lower electronic states (160 atoms): 1,236 s on 32 vCPUs (Intel Xeon 6975P-C).", "r²SCAN relaxation of the perfect supercell, and band edges in the primitive cell, in our DFT code (160 atoms): 27 s on 32 vCPUs (AMD EPYC)."]}